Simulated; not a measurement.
{"formula": "La2O2(SO4)", "space_group": "C2/c", "property": "the elastic constants, and the bulk, shear and Young's moduli, in a hybrid", "method": {"name": "small strains in a hybrid, starting from the crystal as relaxed in r²SCANh", "program": "dft", "run_in": "r²SCANh", "as_run": ["The DFT code strained the relaxed crystal in r²SCANh. Its stresses are corrected for a coarse k-mesh by runs of r²SCAN."], "in_general": "The crystal is strained slightly along each independent direction, in the hybrid that relaxed it and its own magnetic order. Each cell's atoms are relaxed on a coarse k-mesh, and r²SCAN's change of stress on a fine one corrects for that, except in a magnetic or correlated insulator, or where a strain nearly closes r²SCAN's gap. The moduli are Hill's means at 0 K. The DFT code relaxes the crystal and each strained cell's atoms, and gives the stresses. Our own scripts combine them and fit the constants."}, "notes": ["The DFT code strained the relaxed crystal in r²SCANh. Its stresses are corrected for a coarse k-mesh by runs of r²SCAN."], "values": {"bulk_modulus_in_GPa": 113, "shear_modulus_in_GPa": 42, "Young's_modulus_in_GPa": 113}, "structure": {"cell": {"a": 14.385, "b": 4.282, "c": 8.375, "beta": 107.05}, "sites": [["La", "8f", 0.1673, 0.0058, 0.0836], ["S", "4e", 0, 0.4424, 0.25], ["O", "8f", 0.001, 0.2395, 0.3937], ["O", "8f", 0.0885, 0.3657, 0.7929], ["O", "8f", 0.2473, 0.4868, 0.6236]], "relaxed_in": "r²SCANh", "starting_structure": "a calculated one from the Materials Project"}, "notes_on_the_results": {"notes": ["Elastic constants in GPa (atoms relaxed under strains of about 1%, x along a and y in the plane of a and b): C₁₁ = 163, C₁₂ = 94.3, C₁₃ = 85.2, C₂₂ = 169, C₂₃ = 77.0, C₃₃ = 172, C₄₄ = 63.3, C₅₅ = 42.7, C₆₆ = 32.3, C₁₅ = −6.8, C₂₅ = 8.0, C₃₅ = 4.6, C₄₆ = −7.0.", "A polycrystal, by Hill's mean: bulk modulus 113 GPa, shear modulus 42.4 GPa, Young's modulus 113 GPa, Poisson's ratio 0.33.", "Held at r²SCANh's lattice and not its own, and with its atoms relaxed, r²SCAN gives a bulk modulus of 114 GPa and a shear modulus of 42.2 GPa."]}, "run_times": {"this_calculation": ["r²SCAN relaxation in a fixed cell for the elastic constants, 9 runs (18 atoms, 80 k-points): from 10 s (4 steps) to 27 s (5 steps) on 16 vCPUs, summing to 2.8 min.", "r²SCANh relaxation in a fixed cell for the elastic constants, 8 runs (18 atoms, 16 k-points): from 10 s to 33 s (both of those: 3 steps) on 16 vCPUs, summing to 2.3 min.", "r²SCAN single point for the elastic constants, 12 runs (18 atoms): from 7 s (16 k-points) to 30 s (80 k-points) on 4 vCPUs, summing to 2.8 min.", "r²SCAN single point for the elastic constants, 4 runs (18 atoms, 80 k-points): 6 to 13 s each on 16 vCPUs, summing to 32 s.", "Together these used 1.7 vCPU-hours."]}}